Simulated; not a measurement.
{"property": "capture of carriers at a defect's level", "host": "Hf₀.₅Zr₀.₅O₂ in hafnia's polar orthorhombic form, with Hf and Zr in alternate (001) planes", "formula": "HfZrO4", "space_group": "Pc", "defect": "La on a site of Hf next to a vacancy of O", "symbol": "La_Hf–v_O", "level": "(+2/+1)", "lies_on": "site 2 of O's 4 kinds (2 Hf and 1 Zr at a mean 2.11 Å in the crystal)", "series": ["Capture at the levels of La_Hf–v_O in Hf₀.₅Zr₀.₅O₂ in hafnia's polar orthorhombic form, with Hf and Zr in alternate (001) planes", "Capture at the (+2/+1) level of La_Hf in Hf₀.₅Zr₀.₅O₂ in hafnia's polar orthorhombic form, with Hf and Zr in alternate (001) planes, alone and with a neighbouring defect", "Capture at the (+2/+1) level of v_O in Hf₀.₅Zr₀.₅O₂ in hafnia's polar orthorhombic form, with Hf and Zr in alternate (001) planes, alone and with a neighbouring defect"], "method": "Every value is calculated by DFT, and not measured, in our plane-wave PAW DFT code. Each is under its method's name: the screened hybrid HSE06; DD-r²SCAN, which is r²SCAN with a share of 1/ε∞ = 0.205 of unscreened exact exchange; the middle-range hybrid HISS; or plain r²SCAN, whose gap is too narrow. The cell has 144 sites, on r²SCAN's lattice, with one mean-value k-point and smooth cutoffs centred on 510 eV (HSE06 and HISS) and 540 eV (DD-r²SCAN and r²SCAN). Each charge's start came from a search of many sites, shapes and spins in r²SCAN and HSE06, on an earlier build. HSE06 relaxed those starts. To find two states that a downhill path joins, one charge's structure is then given the other charge and relaxed. Each method relaxed both states at those spins, and followed each along the line through the minima, with closed shells kept unpolarised. Lower electronic states were searched for at both minima's structures, and not at the other points. The points take a looser SCF tolerance than the default, which moved a test's energy by under 0.2 meV. Where the carrier leaves its orbital on the defect, the difference of the two curves is extended as a straight line. Levels have Kumagai and Oba's correction (Phys. Rev. B 89, 195205), and count from that method's own band edges. The ions beyond the cell are added, as a second vibration that a point charge displaces, to the relaxation energies, Huang–Rhys factors, light, barriers and cross-sections. Cross-sections follow Alkauskas, Yan and Van de Walle (Phys. Rev. B 90, 075202), on each method's anharmonic curves. All take HSE06's electron–phonon coupling with the bands within 26 meV of the edge, uncorrected for the cell's charge, and a point charge's Sommerfeld factor at HSE06's harmonic mean mass. That analysis is by our own code. There is no spin–orbit coupling, dispersion term, vibrational entropy or narrowing of the gap by vibrations.", "lab_check": {"result": "This kind missed most of the marks that were set before it was compared with measurements. Only its levels passed. The figures are HSE06's, mostly for Si, Ge and GaN, and no gate oxide or silicon nitride was checked.", "levels": "Passed in HSE06 and DD-r²SCAN, and missed in the other two. 55 of 57 were found, and missed by 0.13 eV on average (10% of the gap), and by up to 0.67. DD-r²SCAN's missed by 0.13, HISS's by 0.18 and r²SCAN's by 0.28. Differences within a host missed by 0.14 eV, which is 90% of their mean size, though those over 0.2 eV had the right sign in 93% of pairs. The only three in oxides (Ga₂O₃ and ZnO) were all about 0.4 eV too shallow (34 to 71% of their depth). HSE06's gaps of GaN and AlN are 8% too narrow, and the other hybrids' 5 to 16% too wide. Oxides' gaps may be further off.", "relaxation_energies": "Missed. 20 were too large by 0.17 eV on average (53% of the measured mean), as an offset and not a factor, and the other hybrids' were larger still. In GaN about 0.07 eV of that comes from how the measured ones are defined. Changes within a host were good to 28%, and those over 0.1 eV had the right sign in 96% of pairs. Ten phonon energies were 37% too low, largely as they leave out the ions beyond the cell.", "light": "Missed. All 16 energies were too low, by 0.45 eV on average (17%; DD-r²SCAN's missed by 12% and HISS's by 11%) and by up to 1.3 in ZnO, though changes over 0.2 eV within a host all had the right sign. Ten widths in GaN were within 11% on average, but their order was unreliable.", "cross_sections": "Missed badly. 30 of 44 got a value. The 16 that release under three times their relaxation energy were off by a median factor of 10, and by up to 10⁵. The other 14 were off by a median factor of about 6,000, and by up to 10¹⁰ or more, nearly all too low, as were all 7 at attractive centres.", "barriers": "Missed. The cross-sections' own had a value for only 11, which missed by 0.02 eV on average, or as much as their size. Of the 16 classical barriers on the curves, 8 were under 0.1 eV, and the rest were 0.12 to 2.3 eV. So a high barrier or a small cross-section here doesn't show that the real capture is slow."}, "known_error": "A random sample, of 69 levels of 25 defects, was repeated in HSE06 in a cell about twice as large, at one k-point. In gaps over 2 eV the levels moved by 0.3% of the gap on average, the relaxation energies by 1.5% of their mean and the barriers by 5% of theirs. In narrower gaps those were 1.3%, 7% and 27%, the last mostly in a few cases. Cross-sections typically moved under twofold, but at worst by over 10⁵ (in Ge). By the later, fuller set of those repeats, about one in nine distances between the minima, and one in seven Huang–Rhys factors, moved by 10% or more. Searching 26 crossings in all coordinates changed their barriers by about 20% of their mean, and lowered 5 by over 0.1 eV. In a small cell, VASP's HSE06 repeated 172 sums of the two relaxation energies to 0.3% of their mean in the wider gaps, and to 0.5% in the narrower. In one more it ended in another electronic state, and was 55% higher. A barrier that rests on an extended curve is rough. Searching 61 defects again, with three times the random moves, found a lower state at 7 of their 183 stable charges (4%).", "definitions": "Q is the mass-weighted distance along the straight line from the higher charge's minimum (x = 0) to the lower's (x = 1). A charge's relaxation energy is its energy at the other's structure above its own minimum. Its phonon energy is from the cell's curvature along Q about that minimum, and its Huang–Rhys factor counts the phonons in its relaxation. A barrier on the curves is the least classical energy at which the two states meet, with the carrier at its band's edge. Tunnelling or a crossing off the line can make a real activation energy far lower, and a repulsive centre's field adds to it. Marcus's is (released − λ)²/4λ, for the mean relaxation energy λ, where the two are within twofold. A capture is inverted if it releases more than the final charge's relaxation energy. Light's energies are vertical ones, between the level and that band's edge. They're given where they lie in the gap and both charges keep the carrier on the defect, and don't show that it glows. A width is at half height, for a Gaussian. It takes one vibration along the line for all those in the cell, and so is narrower than they would give wherever soft and stiff ones both take part. A cross-section is for direct capture by many phonons alone, into one final structure, and is the coefficient over √(3kT/m), with the density-of-states mass. It leaves out capture through excited or hydrogen-like states, other vibrations, Auger capture and light, so a real one can be far larger. The carrier is taken to be in its band, though many oxides trap holes by themselves. A host's atom between the sites, with an empty site beside it, has sometimes just swung aside by about 1 Å, with its bonds whole. A small v is a vacancy.", "notes_with_values_in_HSE06_unless_they_name_another_method": ["In this host HSE06 traps a hole with no defect, about 0.35 eV from its band's edge. So a defect binds one only by as much as its level is deeper than that.", "Some of these results are doubtful; see the notes after them."], "band_gap_eV": {"HSE06": 5.62, "DD-r²SCAN": 6.33, "HISS": 6.49, "r²SCAN": 4.47}, "level_above_valence_band_eV": {"HSE06": 0.47, "DD-r²SCAN": 0.86, "HISS": 0.93, "r²SCAN": -0.1}, "distance_between_the_minima_u½Å": {"HSE06": 3.41, "DD-r²SCAN": 3.47, "HISS": 3.56, "r²SCAN": 2.95}, "longest_move_of_an_atom_Å": {"HSE06": 0.28, "DD-r²SCAN": 0.24, "HISS": 0.21, "r²SCAN": 0.24}, "part_of_each_relaxation_energy_from_ions_beyond_the_cell_eV": 0.29, "states": [{"charge": 2, "net_spin_μB": 1, "structure_in_HSE06": "One La lies on a 7-fold site of Hf, with 8 O at 2.28 to 3.24 Å. A 3-fold site of O is empty, 1.87 Å from the La.", "relaxation_is_a_rough_one_from_an_extended_curve_in": "HSE06, DD-r²SCAN, HISS and r²SCAN", "relaxation_energy_eV": {"HSE06": 1.19, "DD-r²SCAN": 1.18, "HISS": 1.35, "r²SCAN": 0.95}, "phonon_energy_meV": {"HSE06": 26, "DD-r²SCAN": 26, "HISS": 27, "r²SCAN": 22}, "Huang_Rhys_factor": {"HSE06": 38.0, "DD-r²SCAN": 38.0, "HISS": 43.0, "r²SCAN": 33.0}}, {"charge": 1, "net_spin_μB": 0, "structure_in_HSE06": "One La lies on a 7-fold site of Hf, with 7 O at 2.28 to 2.76 Å. A 3-fold site of O is empty, 1.86 Å from the La.", "relaxation_energy_eV": {"HSE06": 1.43, "DD-r²SCAN": 1.42, "HISS": 1.48, "r²SCAN": 1.12}, "phonon_energy_meV": {"HSE06": 28, "DD-r²SCAN": 28, "HISS": 29, "r²SCAN": 28}, "Huang_Rhys_factor": {"HSE06": 44.0, "DD-r²SCAN": 43.0, "HISS": 45.0, "r²SCAN": 33.0}}], "electron_capture": {"reaction": "La_Hf–v_O(+2) + e⁻ → La_Hf–v_O(+1)", "centre": "attractive", "energy_released_eV": {"HSE06": 5.15, "DD-r²SCAN": 5.47, "HISS": 5.57, "r²SCAN": 4.57}, "barrier_rests_on_an_extended_curve_in": "HSE06", "barrier_on_the_curves_eV": {"DD-r²SCAN": "over 2.5", "HISS": "over 2.5"}, "Marcus's_barrier_eV": {"HSE06": "over 2.5", "DD-r²SCAN": "over 2.5", "HISS": "over 2.5", "r²SCAN": "over 2.5"}, "emitted_light_eV": {"HSE06": 3.72, "DD-r²SCAN": 4.05, "HISS": 4.09, "r²SCAN": 3.45}, "its_width_at_0_K_eV": {"HSE06": 0.58, "DD-r²SCAN": 0.56, "HISS": 0.56, "r²SCAN": 0.55}, "doubts_on_the_cross_section": "In HSE06 the capture releases over three times its relaxation energy, where one vibration gives far too little, and other routes usually take over. An attractive centre often captures much faster through its hydrogen-like states.", "direct_multiphonon_cross_section_at_300_K_cm²": {"HSE06": "under 1e-24", "DD-r²SCAN": "under 1e-24", "HISS": "under 1e-24", "r²SCAN": "under 1e-24"}, "in_HSE06": {"coupling_eV_per_u½Å": 0.0098, "coupling_taken_at": "La_Hf–v_O(+2)", "Sommerfeld_factor_at_300_K": 18.0}}, "hole_capture": {"reaction": "La_Hf–v_O(+1) + h⁺ → La_Hf–v_O(+2)", "centre": "repulsive", "energy_released_eV": {"HSE06": 0.47, "DD-r²SCAN": 0.86, "HISS": 0.93, "r²SCAN": -0.1}, "barrier_rests_on_an_extended_curve_in": "HSE06, DD-r²SCAN, HISS and r²SCAN", "barrier_on_the_curves_eV": {"DD-r²SCAN": 0.03, "HISS": 0.04}, "Marcus's_barrier_eV": {"HSE06": 0.13, "DD-r²SCAN": 0.04, "HISS": 0.04, "r²SCAN": 0.31}, "absorbed_light_that_frees_the_carrier_eV": {"HSE06": 1.9, "DD-r²SCAN": 2.28, "HISS": 2.4, "r²SCAN": 1.02}, "direct_multiphonon_cross_section_at_300_K_cm²": {"HSE06": 1.2e-17, "DD-r²SCAN": 4.2e-16, "HISS": 2.4e-16, "r²SCAN": 4.9e-21}, "its_range_among_the_hybrids_in_decades": 1.5, "in_HSE06": {"coupling_eV_per_u½Å": 0.041, "coupling_taken_at": "La_Hf–v_O(+2)", "Sommerfeld_factor_at_300_K": 0.016, "coefficient_at_300_K_cm³_per_s": 8.8e-11, "cross_section_cm²": {"150 K": 5.9e-19, "450 K": 4.9e-17}, "its_activation_energy_near_300_K_eV": 0.1}}, "agreement_between_methods": {"the_level_lies": {"in the gap's lower half": "HSE06, DD-r²SCAN and HISS", "outside the gap": "r²SCAN"}, "the_lower_barrier_on_the_curves_is": {"the hole's": "HSE06, DD-r²SCAN, HISS and r²SCAN"}, "the_electron's_capture_is": {"inverted": "HSE06, DD-r²SCAN, HISS and r²SCAN"}, "the_hole's_capture_is": {"not inverted": "HSE06, DD-r²SCAN, HISS and r²SCAN"}, "range_of_λ_among_the_hybrids_as_percent_of_its_mean": 9}, "atoms_in_HSE06": {"orbital_that_takes_the_carrier": "By Löwdin's projections at x = 0.5 and one k-point, which can make like atoms differ, it has 51% on O12 (mostly p), 23% on O7 (mostly p) and 6% on O13 (mostly p), and 15% on the half of the atoms that is furthest from the defect.", "bonds_and_near_distances_that_change_most_Å_from_+2_to_+1": ["O7–O12 2.33 → 2.69", "O11–La1 3.241 → 3.388", "O12–Zr3 2.278 → 2.137", "O7–La1 2.456 → 2.320", "O10–Zr2 2.378 → 2.280", "O12–Hf4 2.139 → 2.043", "Hf3–O11 2.272 → 2.183", "Hf1–La1 3.812 → 3.769"], "shortest_distances_between_a_vacancy's_neighbours_Å": ["Hf–La 3.81 → 3.77 (3.77 in the perfect crystal)", "Zr–La 3.82 → 3.84 (3.72 in the perfect crystal)", "Zr–Hf 3.83 → 3.84 (3.43 in the perfect crystal)"], "columns": "atom | place at x = 0, in Å from the defect's middle | move to x = 1, in Å | moments at x = 0 and 1, in μB | Bader charges likewise", "nearest_atoms": ["La1 | 0.41 -0.77 0.36 | -0.06 0.00 0.03 | 0.02 0.00 | 2.18 2.17", "O1 | -1.09 2.78 -0.89 | 0.01 -0.01 0.00 | 0.00 0.00 | -1.41 -1.41", "O2 | -0.97 -2.02 1.68 | -0.03 -0.02 0.03 | 0.01 0.00 | -1.35 -1.36", "O3 | 1.11 0.19 2.36 | -0.02 -0.03 0.05 | 0.00 0.00 | -1.34 -1.34", "Hf1 | -2.36 1.86 0.46 | 0.00 0.00 0.00 | 0.00 0.00 | 2.74 2.73", "Zr1 | 0.20 1.89 -2.38 | 0.02 0.00 -0.01 | 0.00 0.00 | 2.69 2.69", "O4 | 1.65 -2.33 -0.97 | -0.03 -0.01 0.01 | 0.00 0.00 | -1.38 -1.38", "O5 | 1.75 -2.27 1.67 | -0.01 -0.01 0.01 | 0.00 0.00 | -1.36 -1.36", "O6 | -1.18 -1.99 -0.99 | -0.02 -0.02 0.00 | 0.00 0.00 | -1.38 -1.38", "O7 | 2.55 0.15 -0.40 | -0.27 0.05 -0.06 | 0.29 0.00 | -1.20 -1.37", "O8 | -1.45 0.66 1.92 | 0.00 0.00 0.00 | 0.00 0.00 | -1.40 -1.40", "O9 | -2.88 0.12 -0.41 | 0.02 -0.01 0.01 | 0.00 0.00 | -1.39 -1.39", "O10 | 1.47 2.67 -0.88 | 0.01 0.08 -0.06 | 0.00 0.00 | -1.40 -1.39", "O11 | 0.99 0.06 -2.72 | -0.01 0.02 -0.12 | 0.01 0.00 | -1.37 -1.36", "Hf2 | 3.13 1.90 0.42 | 0.04 -0.11 -0.07 | -0.01 0.00 | 2.76 2.77", "O12 | 4.81 0.72 -0.37 | 0.09 0.07 0.00 | 0.60 0.00 | -0.99 -1.38", "Hf3 | 0.47 -0.93 -4.70 | 0.01 0.01 -0.01 | 0.00 0.00 | 2.79 2.78", "Zr2 | 2.79 4.16 -2.18 | 0.00 -0.02 0.00 | 0.00 0.00 | 2.74 2.74", "Hf4 | 5.79 -1.03 0.37 | -0.04 0.11 -0.03 | 0.00 0.00 | 2.79 2.79", "Zr3 | 5.43 1.81 -2.27 | 0.00 -0.04 0.08 | 0.00 0.00 | 2.74 2.75", "O13 | 7.42 0.10 -0.40 | 0.08 -0.01 0.00 | 0.04 0.00 | -1.36 -1.38"]}, "curves_in_HSE06": {"columns": "x | Q in u½Å | the cell's energy in eV above its own minimum, of La_Hf–v_O(+2) | of La_Hf–v_O(+1). Brackets mark a point that the curve leaves out, as one charge's electrons are changing their state there or before it, and a dash one that wasn't obtained.", "points": ["-1.51 | -5.14 | 2.626 | (7.639)", "-1.14 | -3.89 | 1.422 | 5.573", "-0.77 | -2.63 | 0.619 | 3.744", "-0.40 | -1.36 | 0.157 | 2.284", "0.00 | 0.00 | 0.000 | 1.145", "0.25 | 0.85 | 0.056 | 0.638", "0.50 | 1.70 | 0.214 | 0.282", "0.75 | 2.55 | (0.449) | 0.070", "1.00 | 3.41 | (0.662) | 0.000", "1.35 | 4.61 | (0.788) | 0.139", "1.74 | 5.91 | (1.220) | 0.601", "2.12 | 7.22 | – | 1.403", "2.52 | 8.59 | – | 2.605"]}, "host_crystal": {"primitive_cell_Å": ["0.0000 5.0511 0.0000", "-0.0077 0.0000 5.0781", "5.2654 0.0000 -0.0080"], "supercell_matrix": [[-2, 1, -1], [1, -2, -1], [-1, -2, 1]], "nearest_image_Å": 12.5, "means_over_directions_in_r²SCAN": {"optical_permittivity": 4.88, "static_permittivity": 23.6, "mean_longitudinal_optical_phonon_meV": 83}, "masses_of_one_band_and_valley_in_HSE06": {"electron": {"density_of_states": 1.8, "harmonic_mean": 1.8}, "hole": {"density_of_states": 2.5, "harmonic_mean": 1.7}}}, "notes_on_the_results": {"notes_with_values_in_HSE06_unless_they_name_another_method": ["In r²SCAN the level lies outside the gap, so one of the two charges would give up its carrier to a band.", "With no defect, this host traps two holes in HSE06 as an O–O bond, and this level is little deeper than that, if at all. "]}, "run_times": ["HSE06 relaxation and search for lower electronic states in our DFT code, 3 runs (143 atoms): 29 to 40 s each on one H100.", "HSE06 in our DFT code: both charges' relaxations, the points of both curves, and the searches for lower electronic states (143 atoms): 220 s on one H100.", "HSE06 relaxation of the perfect supercell, and band edges in the primitive cell, in our DFT code (144 atoms): 24 s on one H200.", "HSE06 electron–phonon couplings with the band edges in our DFT code (143 atoms): 104 s on one H100.", "DD-r²SCAN in our DFT code: both charges' relaxations, the points of both curves, and the searches for lower electronic states (143 atoms): 314 s on one H100.", "DD-r²SCAN relaxation of the perfect supercell, and band edges in the primitive cell, in our DFT code (144 atoms): 24 s on one H200.", "HISS in our DFT code: both charges' relaxations, the points of both curves, and the searches for lower electronic states (143 atoms): 277 s on one H100.", "HISS relaxation of the perfect supercell, and band edges in the primitive cell, in our DFT code (144 atoms): 34 s on one H200.", "r²SCAN in our DFT code: both charges' relaxations, the points of both curves, and the searches for lower electronic states (143 atoms): 1,044 s on 32 vCPUs (Intel Xeon 6975P-C).", "r²SCAN relaxation of the perfect supercell, and band edges in the primitive cell, in our DFT code (144 atoms): 17 s on 32 vCPUs (AMD EPYC)."]}